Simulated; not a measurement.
{"formula": "NaSm3GeS7", "space_group": "P6_3", "property": "relaxed structure and formation energy", "method": {"name": "r²SCAN", "program": "our DFT code", "known_error": "On compounds of trivalent lanthanides with 4f in the core in our tests, it missed measured volumes by 1.5% and five formation enthalpies by 0.1 eV per atom on average. Its competing phases and elements may have used any of our builds. Put on one zero, their energies agreed within 0.13 meV per atom in nine of ten, but about one magnetic run in fifty ended in another state."}, "notes": ["A learned potential took the relaxation's first steps, and DFT finished it. No distortion of lower symmetry was looked for, except any that an order of spins or orbitals brings, so the crystal may be unstable against one.", "The hull is built from a list of measured and predicted phases of these elements, in the same method. Most of those were relaxed by a learned potential and then loosely by DFT, which in a few left the potential's cell as it was.", "A label such as S1 counts that element's sites, in the structure's order.", "Our list of phases has no other structure of this formula, so none was compared.", "Sm is calculated as trivalent, with its 4f electrons held in the core, so their moment and levels are left out. Its PAW file is pslibrary's, regenerated with an added f projector that was set by agreement with VASP.", "Holding 4f in the core leaves false steps in formation energy from one lanthanide to the next. The energy above the hull mostly cancels these steps. A frozen 4f shell overstates the lanthanides' contraction. In our r²SCAN tests against measured cells, insulators' volumes were typically 2% too large with Pr or Nd and 1 to 2% too small with Dy to Tm, against 0.5% too large with Y, La or Lu. Sm's empty 4f level may really lie below the conduction band, and narrow the gap.", "The gap in r²SCAN is usually too narrow, unless a real 4f level lies inside it."], "structure": {"cell": {"a": 10.135, "c": 5.831}, "sites": [["Na", "2a", 0, 0, 0], ["Sm", "6c", 0.1298, 0.361, 0.2769], ["Ge", "2b", "1/3", "2/3", 0.8605], ["S", "2b", "1/3", "2/3", 0.4856], ["S", "6c", 0.0951, 0.2595, 0.7474], ["S", "6c", 0.1046, 0.5849, 0.017]], "relaxed_in": "r²SCAN", "before_relaxation": {"source": "a calculated one from the Materials Project", "space_group": "P6_3", "cell": {"a": 10.15, "c": 5.873}, "sites": [["Na", "2a", 0, 0, 0], ["Sm", "6c", 0.1332, 0.3613, 0.2776], ["Ge", "2b", "1/3", "2/3", 0.8594], ["S", "2b", "1/3", "2/3", 0.4824], ["S", "6c", 0.0977, 0.2601, 0.7441], ["S", "6c", 0.1029, 0.5824, 0.0169]]}}, "values": {"formation_energy_eV_per_atom": -1.796, "energy_above_hull_meV_per_atom": 18, "band_gap_eV": 2.45, "gap_is_direct": false, "least_direct_gap_eV": 2.66, "density_g_per_cm3": 4.94, "volume_Å3_per_atom": 21.61, "magnetic_order_without_4f_moments": "none", "dimensions_of_bonding": 3, "is_polar": true, "nearest_neighbours_Å": {"Ge–S": 2.19, "Na–S": 2.72, "Sm–S": 2.84}, "neighbours": {"Na": "6 S (3 at 2.72 and 3 at 2.73 Å) [NaS₆ octahedron, angles 86 to 94°]", "Sm": "8 S at 2.84 to 3.22 Å", "Ge": "4 S (1 at 2.19 and 3 at 2.23 Å) [GeS₄ tetrahedron, angles 104 to 114°]", "S1": "1 Ge at 2.19 Å and 3 Sm at 2.99 Å", "S2": "2 Na at 2.72 and 2.73 Å and 4 Sm (1 at 2.85, 2 at 2.89 and 1 at 3.22 Å)", "S3": "1 Ge at 2.23 Å and 3 Sm (1 at 2.84, 1 at 2.93 and 1 at 3.04 Å)"}, "shortest_distances_of_other_pairs_Å": {"Na–Na": 2.92, "Na–Sm": 3.46, "Sm–Ge": 3.65}, "lowest_mixture_of_other_formulas": [{"formula": "Sm12Ge5S28", "space_group": "P1", "share_of_atoms": 0.662, "formation_energy_eV_per_atom": -1.75, "structure_is_by_analogy": true}, {"formula": "NaSmS2", "space_group": "R-3m", "share_of_atoms": 0.294, "formation_energy_eV_per_atom": -2.111, "structure_is_from": "the Materials Project"}, {"formula": "Na2Ge2S5", "space_group": "Pna2_1", "share_of_atoms": 0.044, "formation_energy_eV_per_atom": -0.816, "structure_is_by_analogy": true}], "energy_above_that_mixture_meV_per_atom": 18}, "measured": ["Measured: density 5.162 g/cm³ (hexagonal, single crystal, 100 K, calculated from X-ray cell)."], "notes_on_the_results": {"notes": ["Through its 6 S, Na shares faces with 2 Na and 6 Sm, and corners with 6 Sm. Through its 8 S, Sm shares faces with 2 Na and 2 Sm, edges with 4 Sm and 1 Ge, and corners with 2 Na, 6 Sm and 2 Ge. Through its 4 S, Ge shares edges with 3 Sm, and corners with 6 Sm.", "The formation energy is relative to bcc Na, rhombohedral Sm, diamond Ge and orthorhombic S₈.", "The Na₂Ge₂S₅ in the mixture lies 7 meV per atom below a measured form, which is in space group Cmcm (COD 1538474).", "The relaxed crystal is itself among the listed phases, one from the Materials Project, and the Materials Project or the COD lists a sample in its space group.", "No moments survive from a start with parallel spins.", "The band gap is indirect, from a point near k = (0, 0, 0.05) to K. The least direct gap lies at a point near k = (0.33, 0.17, 0). Here k is in the reciprocal axes of the conventional cell."]}, "run_times": {"relaxation_and_ground_state": ["The learned potential PET-OMat, first guess at the structure, which DFT may not use (24 atoms): 7 s on 4 vCPUs (Intel Xeon).", "Our DFT code, r²SCAN single point (24 atoms, 36 k-points, spin-polarised): 45 s on 4 vCPUs (AMD EPYC).", "Our DFT code, r²SCAN single point (24 atoms, 112 k-points): 14 s on 16 vCPUs (AMD EPYC).", "Our DFT code, r²SCAN relaxation (24 atoms, 36 k-points, 6 steps): 15 s on 16 vCPUs (AMD EPYC).", "Our DFT code, r²SCAN single point with band energies, 2 runs (24 atoms, 36 k-points): 16 s (bands at 18 k-points) and 21 s (bands at 36 k-points) on 16 vCPUs (AMD EPYC).", "Together these used 21 vCPU-minutes."]}}